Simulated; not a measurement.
{"fragment": "N2", "formula": "N2", "face": "η₂-CuAl(001)", "about": "Part of a network of reactions for the thermal atomic layer deposition of CuAl on itself. The slab was cut from the crystal at rev-vdW-DF2's lattice (a = 12.064, b = 4.085, c = 6.914 Å), and is 11.3 Å thick, with its lowest 70% of atoms held and Al and Cu outermost. That cell is monoclinic, with β = 124.9°. In rev-vdW-DF2 it had the lowest surface energy of 43 endings of 6 low-index faces that aren't polar, each in its smallest cell, at chemical potentials midway between those of the film's equilibria with its two neighbouring solids. In rev-vdW-DF2's tests of this slab with Cl, CO and an adatom, a finer k-mesh than the energies' moved an energy of adsorption by up to 0.02 eV (1.6%), a wider cell (where the site was the same) by 0.01 eV (1.1%), and more held layers by 0.05 eV (3.6%), where the percentages are of those energies' mean size. The film is taken to be this form of the crystal, though it may grow in another, or be amorphous.", "method": "Plane-wave PAW DFT. rev-vdW-DF2 made the structures and vibrations, from starts that learned potentials proposed, and r²SCAN+rVV10, optB88-vdW and RPBE are single points on those structures. optB88-vdW is close kin to rev-vdW-DF2, so their agreement shows little, and RPBE has no dispersion, so it binds large fragments too weakly. A star marks what is adsorbed. Each fragment is alone in its cell on a clean face, where a film that grows is crowded and rough. Energies are electronic, with no zero-point energy unless they say so. The slab is Al60Cu55, with its lowest 80 atoms held, in a cell of 1.23 nm² by 27.5 Å, with a dipole correction. Its k-mesh is 2×2 shifted for structures and 3×3 shifted for energies, which are extrapolated from a Gaussian smearing of 0.2 eV. Each energy had a search for lower electronic states. rev-vdW-DF2's also tested for a magnet, and the other methods have spin only where it found one. Free molecules and solids were relaxed in rev-vdW-DF2 too, in cells and meshes of their own, and each method has one cutoff for them and the slab. Atoms count as bonded within 1.22 times the sum of their covalent radii plus 0.1 Å, and hollows of different stacking aren't told apart. Wavenumbers are with the slab held still, so by the reduced mass the stretch of a bond to one of its atoms is too low, by up to about half where that atom is much the lighter.", "search": "The learned potential PET-MAD relaxed 40 starts, which were made by docking it at random sites. It then tried 16 changes to the lowest. Another learned potential relaxed 48 more starts. DFT relaxed 5 of the proposed structures.", "known_errors": ["Against 9 binding energies of H, O and small molecules on Ru, Rh and Ir, derived from measurements, the mean absolute error was 0.33 eV (29% of the mean size) in rev-vdW-DF2, 0.49 (43%) in r²SCAN+rVV10, 0.33 (29%) in optB88-vdW and 0.29 (25%) in RPBE. In rev-vdW-DF2, all of them were too strong. RPBE's error is mostly that of NH₃ and two alkanes, which it binds too weakly or not at all. In rev-vdW-DF2, 7 differences between them of over 0.2 eV (0.61 on average) were 25% off, and 100% had the right sign. So rev-vdW-DF2 missed our pass mark (0.2 eV and 25%, with differences under 50% off and 85% right in sign). Trends between faces are barely tested. No measured case had a halogen, a precursor or a large ligand, or was on Mo or a compound.", "A random 75 early fragments were searched again, about three times as hard and from another seed. In rev-vdW-DF2 that found a state over 0.1 eV lower (3% of a mean formation energy) in 6 of them, by at most 0.8 eV. The larger ones among them had had about 50 to 65 starts on PET-MAD, where later ones have 112."], "adsorption_energy_eV": {"reaction": "N2(g) → N2*", "rev-vdW-DF2": -0.2, "r²SCAN+rVV10": -0.22, "optB88-vdW": -0.24, "RPBE": 0.11, "range": "0.35 eV, 182% of their mean size (0.04 eV without RPBE)", "signs": "differ, but only by RPBE's"}, "formation_energy_eV": {"reaction": "2 NH3(g) → N2* + 3 H2(g)", "rev-vdW-DF2": 1.48, "r²SCAN+rVV10": 1.77, "optB88-vdW": 1.3, "RPBE": 1.72, "range": "0.47 eV, 30% of their mean size (0.47 eV without RPBE)", "signs": "agree"}, "desorption": {"about": "Whole, by detailed balance with an ideal gas, assuming that every collision sticks with no barrier, on 15 sites a nm². It may react sooner. The adsorbate's atoms vibrate harmonically on a rigid slab, with imaginary modes and those under 50 cm⁻¹ raised to that, which understates the entropy of what is loosely bound.", "°C": [200, 300, 400], "rev-vdW-DF2_zero_point_change_on_adsorbing_eV": 0.03, "free_energy_of_adsorption_at_10_Pa_eV": {"rev-vdW-DF2": [0.83, 1.04, 1.24], "r²SCAN+rVV10": [0.81, 1.02, 1.22], "optB88-vdW": [0.79, 1.0, 1.2]}, "log10_rate_constant_per_s": {"rev-vdW-DF2": [13.0, 13.3, 13.4], "r²SCAN+rVV10": [12.8, 13.1, 13.2], "optB88-vdW": [12.6, 12.9, 13.1], "range": [0.4, 0.4, 0.3]}, "unbound_at_this_structure_or_too_weakly_bound_for_a_rate_in": ["RPBE"]}, "in_rev-vdW-DF2": {"bonded": "N to 1 Al", "bonds_to_the_slab_Å": {"N1–Al(s)": [2.05]}, "own_bonds_Å": {"N1–N2": 1.11}, "bader_charge_e": -0.3, "bader_charges_e": {"N1": -0.37, "N2": 0.07}, "work_function_eV": {"clean": 4.09, "with_it": 4.06}, "largest_move_of_a_slab_atom_Å": 0.19, "wavenumbers_cm-1": "51 59 186 237 257 2125", "structure_Å": "N1 0.00 0.00 1.95; N2 -0.11 -0.18 3.05; Al(s) 0.29 0.49 -0.02"}, "run_times": ["a search for a fragment's poses with the learned potential PET-MAD (117 atoms): 302 s on 16 vCPUs (Intel Xeon).", "relaxations with a learned potential, and not DFT (117 atoms): 7 s on one shared H100.", "rev-vdW-DF2 relaxation of a slab, 6 runs (115 to 117 atoms): 92 to 318 s each on 16 vCPUs (AMD EPYC, Intel Xeon).", "rev-vdW-DF2 single point on a slab, with a search for lower electronic states, 3 runs (115 to 117 atoms): 61 to 696 s each on 16 vCPUs (Intel Xeon).", "r²SCAN+rVV10 single point on a slab, with a search for lower electronic states, 2 runs (115 to 117 atoms): 171 to 217 s each on 16 vCPUs (AMD EPYC).", "optB88-vdW single point on a slab, with a search for lower electronic states, 2 runs (115 to 117 atoms): 76 to 266 s each on 16 vCPUs (AMD EPYC, Intel Xeon).", "RPBE single point on a slab, with a search for lower electronic states, 2 runs (115 to 117 atoms): 42 to 43 s each on 16 vCPUs (AMD EPYC).", "rev-vdW-DF2 force constants of an adsorbate by finite differences in the DFT code (117 atoms): 352 s on 16 vCPUs (Intel Xeon)."]}